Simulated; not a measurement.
{"formula": "CaMg3O4", "space_group": "Cmmm", "property": "Seebeck coefficient against doping and temperature", "of": {"carriers": "electrons"}, "method": {"name": "Boltzmann equation at a constant relaxation time, on HSE06's bands with spin–orbit coupling, as our own script fitted them to its levels and r²SCAN's", "program": "The DFT code and BoltzTraP2 26.3.1", "known_error": "In our only tests with gaps over 1 eV in r²SCAN, on three oxides and TiCoSb, whose gaps reach 2.2 eV, it fell short of all 14 measured coefficients, typically by a third."}, "notes": ["BoltzTraP2 interpolated the bands from 140 k-points that symmetry leaves distinct, and misses further points near the edges by about 1 meV.", "Each mass is that of one parabolic band with as many electrons and the same conductivity or Seebeck coefficient.", "The values without an axis are for grains of all orientations side by side.", "While one sign of carrier conducts, the coefficient depends on how the relaxation time changes with energy, and not on its length. The second set of values has scattering in proportion to the density of states, which in doped crystals missed measurements by more, nearly always falling short, and sometimes had the wrong sign.", "The highest power factor is sought among the dopings of 10¹⁷ to 10²¹ per cm³ that give the coefficient the carriers' own sign, and leave the Fermi level within 0.5 eV of the gap.", "Doping only moves the Fermi level in the static crystal's bands, which is crude at 10²¹ per cm³. Phonon drag and polarons are left out, and whether the crystal can be so doped or so heated isn't calculated.", "The remaining notes are on the crystal's structure and ground state.", "The gap in r²SCAN is typically 20 to 30% too narrow, by our tests."], "caution": "Some of these results are doubtful; see the notes after them.", "structure": {"cell": {"a": 6.194, "b": 8.747, "c": 3.089}, "sites": [["Ca", "2a", 0, 0, 0], ["Mg", "2b", 0.5, 0, 0], ["Mg", "4f", 0.25, 0.25, 0.5], ["O", "4h", 0.268, 0, 0.5], ["O", "4i", 0, 0.2588, 0]], "relaxed_in": "r²SCAN", "starting_structure": "a calculated one from the Alexandria database"}, "values": {"net_doping_per_cm3": [1e+18, 1e+19, 1e+20, 1e+21], "seebeck_coefficient_microvolt_per_K": {"300 K": [-361, -175, -50, null], "600 K": [-450, -257, -95, null], "900 K": [-504, -308, -132, null]}, "seebeck_coefficient_with_scattering_by_density_of_states_microvolt_per_K": {"300 K": [-312, -135, -31, null], "600 K": [-402, -211, -63, null], "900 K": [-454, -260, -92, null]}, "seebeck_coefficient_by_axis_microvolt_per_K": {"a": {"300 K": [-361, -175, -50, null], "600 K": [-450, -257, -95, null], "900 K": [-504, -308, -132, null]}, "b": {"300 K": [-361, -175, -50, null], "600 K": [-450, -257, -95, null], "900 K": [-504, -308, -132, null]}, "c": {"300 K": [-361, -175, -50, null], "600 K": [-450, -257, -95, null], "900 K": [-504, -308, -132, null]}}, "conductivity_over_relaxation_time_1e18_per_ohm_m_s": {"300 K": [0.078, 0.78, 7.3, null], "600 K": [0.076, 0.76, 7.2, null], "900 K": [0.074, 0.74, 7.1, null]}, "conductivity_over_relaxation_time_by_axis_1e18_per_ohm_m_s": {"a": {"300 K": [0.078, 0.77, 7.3, null], "600 K": [0.076, 0.76, 7.2, null], "900 K": [0.074, 0.74, 7.1, null]}, "b": {"300 K": [0.078, 0.77, 7.3, null], "600 K": [0.076, 0.76, 7.2, null], "900 K": [0.074, 0.74, 7.1, null]}, "c": {"300 K": [0.078, 0.78, 7.4, null], "600 K": [0.076, 0.76, 7.3, null], "900 K": [0.074, 0.74, 7.1, null]}}, "fermi_level_above_the_conduction_band_bottom_eV": {"300 K": [-0.04, 0.03, 0.21, null], "600 K": [-0.14, -0.01, 0.2, null], "900 K": [-0.26, -0.07, 0.18, null]}, "conductivity_mass_in_electron_masses": {"300 K": [0.36, 0.36, 0.38, null], "600 K": [0.37, 0.37, 0.39, null], "900 K": [0.38, 0.38, 0.4, null]}, "seebeck_mass_in_electron_masses": {"300 K": [0.36, 0.36, 0.36, null], "600 K": [0.36, 0.36, 0.36, null], "900 K": [0.36, 0.36, 0.37, null]}, "highest_power_factor_over_relaxation_time_1e10_W_per_m_K2_s": {"300 K": 2.5, "600 K": 6.9, "900 K": 12}, "doping_at_that_power_factor_per_cm3": {"300 K": 2e+19, "600 K": 5e+19, "900 K": 1e+20}, "seebeck_coefficient_at_that_power_factor_microvolt_per_K": {"300 K": -130, "600 K": -131, "900 K": -135}, "gap_of_these_bands_eV": 5.8}, "ground_state": {"method": "r²SCAN", "program": "dft", "energy_above_hull_meV_per_atom": 97, "magnetic_order": "none"}, "notes_on_the_results": {"notes": ["The bands are r²SCAN's, corrected by a fit to HSE06's own levels at 64 k-points. Near the edges the fit misses a point that is left out of it by about 2 meV, on average.", "The bands have a gap of 5.80 eV, against a gap of 4.96 eV in r²SCAN with spin–orbit coupling.", "Within 0.3 eV of their bottom, the conduction bands have minima at Γ (one valley).", "A null Seebeck coefficient at one doping is where the Fermi level would lie over 0.5 eV beyond the gap, which wasn't calculated."]}, "run_times": {"this_property": ["r²SCAN+SOC single point with band energies, 2 runs (8 atoms, 120 k-points): 8 s (bands at 80 k-points) and 9 s (bands at 71 k-points) on 16 vCPUs (AMD EPYC).", "r²SCAN+SOC single point with band energies, 2 runs (8 atoms, 120 k-points): 11 s (bands at 16 k-points) and 14 s (bands at 29 k-points) on 4 vCPUs (AMD EPYC).", "Gaussian-process model of a hybrid's correction to the bands, 3 runs: 1 to 3 s each on 4 vCPUs (Intel Xeon), summing to 6 s.", "HSE06+SOC single point with band energies, 2 runs (8 atoms, 54 k-points, light settings): 27 s (bands at 20 k-points) and 39 s (bands at 28 k-points) on 16 vCPUs (AMD EPYC).", "BoltzTraP2, band interpolation and Boltzmann transport (8 atoms, 8 bands, 140 irreducible k-points): 7 s on 4 vCPUs (Intel Xeon).", "BoltzTraP2, band interpolation and search for valleys (8 atoms, 8 bands, 140 irreducible k-points): 3 s on 4 vCPUs (Intel Xeon).", "Together these used 25 vCPU-minutes."]}}